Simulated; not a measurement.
{"material": "amorphous B₀.₉Al₀.₁O₁.₅ on GaN", "family": "amorphous insulators on GaN and silicon carbide", "design": {"channel": "GaN", "host": "B", "guest": "Al", "share": 0.1, "nitrogen": 0}, "what": "one periodic stack of amorphous B₀.₉Al₀.₁O₁.₅ and GaN(0001), with two interfaces", "formula": "Al5Ga120B49H18N120O90", "method": "Quenched from the melt with the learned potential PET-MAD, and partly relaxed in r²SCAN with the channel's inner planes held. The barriers use this stack's line-up, HSE06 edges for the channel, and dielectric-dependent PBE0 edges for the vibrating glass. The channel is two mirrored halves, whose backs are capped with hydrogen and face each other across a gap.", "check_against_measurements": {"summary": "Barriers for holes were compared with 18 photoemission values from three groups, mostly of simple oxides on GaN. A change of insulator within one group's values was 0.63 eV off, against 1.03 eV for predicting no change, but among the metal oxides alone it was hardly better than predicting no change. Barriers for electrons failed the same check (1.6 eV off, no better than no change), and oxynitrides, the interface's own dipole and the other properties are unchecked.", "properties": {"barrier for holes": {"bar": "missed, with an error in a change of 0.63 eV, where 0.5 was allowed and predicting no change gives 1.03", "least_change_taken_as_resolved": "0.65 eV"}}, "failed": {"barrier for electrons": "an error in a change of 1.63 eV, against a bar of 0.50 and 1.60 for predicting no change"}}, "known_limit": "Against 12 measured cases on GaN and SiC, ten of this method's conduction edges were within about 0.8 eV, as often high as low. MgO's was about 3 eV too low, and that of an oxide of Al and Ti 1.5 eV too high. So a change in the barrier for electrons between insulators was no better than predicting none.", "caveats": ["By our own rule, a cell is partly crystallised if its cations' strongest Bragg peak is over half a perfect crystal's. Glassy ones have 0.15 to 0.4 of it, and some lie between.", "The hybrid's gaps of these glasses can miss those of real films by about 2 eV either way. Silica's is 9.9 eV against a measured 8.9 (Afanas'ev and Stesmans, 2000), and MgO's barriers on GaN are 2.3 eV for holes and 0.1 for electrons, against a measured 1.2 and 2.8 (Supardan and colleagues, 2019)."], "quench_ps": 13.8, "partly_crystallised": false, "strongest_bragg_peak_of_the_cations": 0.157, "barriers_ev": {"electrons": 4.75, "holes": 2.129}, "r2scan_gap_at_one_k_point_ev": 1.09, "largest_force_left_ev_angstrom": 0.139, "structure_from_learned_potential": {"lattice_angstrom": [[9.567, 5.524, 0.0], [-9.567, 5.524, 0.0], [0.0, 0.0, 47.89]], "sites_fractional": [["Ga", 0.004, 0.5046, 0.5846], ["Ga", 0.1535, 0.8306, 0.5859], ["Ga", 0.0011, 0.9837, 0.5846], ["Ga", 0.1629, 0.3272, 0.5859], ["Ga", 0.3332, 0.6681, 0.5856], ["Ga", 0.3288, 0.1568, 0.5846], ["Ga", 0.4947, 0.4982, 0.5808], ["Ga", 0.6764, 0.8342, 0.585], ["Ga", 0.4994, 0.9952, 0.5878], ["Ga", 0.6701, 0.3395, 0.5842], ["Ga", 0.8233, 0.6414, 0.585], ["Ga", 0.8331, 0.157, 0.5873], ["N", 0.1709, 0.6725, 0.5717], ["N", 0.331, 0.9926, 0.5729], ["N", 0.1639, 0.1605, 0.5727], ["N", 0.3283, 0.4968, 0.5723], ["N", 0.5064, 0.8323, 0.5735], ["N", 0.4943, 0.3281, 0.5731], ["N", 0.6645, 0.6599, 0.5726], ["N", 0.8418, 0.9996, 0.5707], ["N", 0.6663, 0.1664, 0.5749], ["N", 0.8356, 0.4904, 0.5688], ["N", 0.9822, 0.8112, 0.5706], ["N", 0.9979, 0.3312, 0.5744], ["Ga", 0.167, 0.6679, 0.5315], ["Ga", 0.3331, 0.9981, 0.5319], ["Ga", 0.1658, 0.1658, 0.5316], ["Ga", 0.3316, 0.4999, 0.531], ["Ga", 0.5009, 0.8335, 0.5322], ["Ga", 0.4993, 0.3316, 0.531], ["Ga", 0.6682, 0.6674, 0.5311], ["Ga", 0.835, 0.0006, 0.531], ["Ga", 0.667, 0.1663, 0.5326], ["Ga", 0.8342, 0.4998, 0.5298], ["Ga", 0.998, 0.8305, 0.5308], ["Ga", 0.9989, 0.3329, 0.5324], ["N", 0.0, 0.5, 0.5183], ["N", 0.1667, 0.8333, 0.5183], ["N", 0.0, 0.0, 0.5183], ["N", 0.1667, 0.3333, 0.5183], ["N", 0.3333, 0.6667, 0.5183], ["N", 0.3333, 0.1667, 0.5183], ["N", 0.5, 0.5, 0.5183], ["N", 0.6667, 0.8333, 0.5183], ["N", 0.5, 0.0, 0.5183], ["N", 0.6667, 0.3333, 0.5183], ["N", 0.8333, 0.6667, 0.5183], ["N", 0.8333, 0.1667, 0.5183], ["Ga", 0.0, 0.5, 0.4774], ["Ga", 0.1667, 0.8333, 0.4774], ["Ga", 0.0, 0.0, 0.4774], ["Ga", 0.1667, 0.3333, 0.4774], ["Ga", 0.3333, 0.6667, 0.4774], ["Ga", 0.3333, 0.1667, 0.4774], ["Ga", 0.5, 0.5, 0.4774], ["Ga", 0.6667, 0.8333, 0.4774], ["Ga", 0.5, 0.0, 0.4774], ["Ga", 0.6667, 0.3333, 0.4774], ["Ga", 0.8333, 0.6667, 0.4774], ["Ga", 0.8333, 0.1667, 0.4774], ["N", 0.1667, 0.6667, 0.464], ["N", 0.3333, 1.0, 0.464], ["N", 0.1667, 0.1667, 0.464], ["N", 0.3333, 0.5, 0.464], ["N", 0.5, 0.8333, 0.464], ["N", 0.5, 0.3333, 0.464], ["N", 0.6667, 0.6667, 0.464], ["N", 0.8333, 1.0, 0.464], ["N", 0.6667, 0.1667, 0.464], ["N", 0.8333, 0.5, 0.464], ["N", 0.0, 0.8333, 0.464], ["N", 1.0, 0.3333, 0.464], ["Ga", 0.1667, 0.6667, 0.4232], ["Ga", 0.3333, 1.0, 0.4232], ["Ga", 0.1667, 0.1667, 0.4232], ["Ga", 0.3333, 0.5, 0.4232], ["Ga", 0.5, 0.8333, 0.4232], ["Ga", 0.5, 0.3333, 0.4232], ["Ga", 0.6667, 0.6667, 0.4232], ["Ga", 0.8333, 1.0, 0.4232], ["Ga", 0.6667, 0.1667, 0.4232], ["Ga", 0.8333, 0.5, 0.4232], ["Ga", 0.0, 0.8333, 0.4232], ["Ga", 1.0, 0.3333, 0.4232], ["N", 0.0, 0.5, 0.4098], ["N", 0.1667, 0.8333, 0.4098], ["N", 0.0, 0.0, 0.4098], ["N", 0.1667, 0.3333, 0.4098], ["N", 0.3333, 0.6667, 0.4098], ["N", 0.3333, 0.1667, 0.4098], ["N", 0.5, 0.5, 0.4098], ["N", 0.6667, 0.8333, 0.4098], ["N", 0.5, 0.0, 0.4098], ["N", 0.6667, 0.3333, 0.4098], ["N", 0.8333, 0.6667, 0.4098], ["N", 0.8333, 0.1667, 0.4098], ["Ga", 0.0, 0.5, 0.3689], ["Ga", 0.1667, 0.8333, 0.3689], ["Ga", 0.0, 0.0, 0.3689], ["Ga", 0.1667, 0.3333, 0.3689], ["Ga", 0.3333, 0.6667, 0.3689], ["Ga", 0.3333, 0.1667, 0.3689], ["Ga", 0.5, 0.5, 0.3689], ["Ga", 0.6667, 0.8333, 0.3689], ["Ga", 0.5, 0.0, 0.3689], ["Ga", 0.6667, 0.3333, 0.3689], ["Ga", 0.8333, 0.6667, 0.3689], ["Ga", 0.8333, 0.1667, 0.3689], ["N", 0.1667, 0.6667, 0.3556], ["N", 0.3333, 1.0, 0.3556], ["N", 0.1667, 0.1667, 0.3556], ["N", 0.3333, 0.5, 0.3556], ["N", 0.5, 0.8333, 0.3556], ["N", 0.5, 0.3333, 0.3556], ["N", 0.6667, 0.6667, 0.3556], ["N", 0.8333, 1.0, 0.3556], ["N", 0.6667, 0.1667, 0.3556], ["N", 0.8333, 0.5, 0.3556], ["N", 0.0, 0.8333, 0.3556], ["N", 1.0, 0.3333, 0.3556], ["H", 0.3333, 1.0, 0.3343], ["H", 0.1667, 0.1667, 0.3343], ["H", 0.3333, 0.5, 0.3343], ["H", 0.5, 0.8333, 0.3343], ["H", 0.6667, 0.6667, 0.3343], ["H", 0.6667, 0.1667, 0.3343], ["H", 0.8333, 0.5, 0.3343], ["H", 0.0, 0.8333, 0.3343], ["H", 1.0, 0.3333, 0.3343], ["Ga", 0.9978, 0.4972, 0.0034], ["Ga", 0.1586, 0.8264, 0.001], ["Ga", 0.9988, 0.0023, 0.9998], ["Ga", 0.1728, 0.3373, 0.9994], ["Ga", 0.3308, 0.6693, 0.9993], ["Ga", 0.3332, 0.1686, 0.0028], ["Ga", 0.4978, 0.4997, 0.0014], ["Ga", 0.6634, 0.8258, 0.9976], ["Ga", 0.4955, 0.0034, 0.9982], ["Ga", 0.6634, 0.3466, 0.0007], ["Ga", 0.8325, 0.6667, 0.9995], ["Ga", 0.8302, 0.1633, 1.0], ["N", 0.1633, 0.6641, 0.0142], ["N", 0.3282, 0.9943, 0.0125], ["N", 0.1665, 0.1688, 0.0137], ["N", 0.333, 0.5067, 0.0145], ["N", 0.5011, 0.8388, 0.0109], ["N", 0.4954, 0.3349, 0.0159], ["N", 0.6671, 0.6656, 0.0138], ["N", 0.8252, 0.9957, 0.0124], ["N", 0.662, 0.1713, 0.011], ["N", 0.8362, 0.5037, 0.0148], ["N", 0.001, 0.8384, 0.0142], ["N", 0.9995, 0.3286, 0.0131], ["Ga", 0.1669, 0.6665, 0.0548], ["Ga", 0.3328, 0.9988, 0.0542], ["Ga", 0.1663, 0.1671, 0.0543], ["Ga", 0.3332, 0.5008, 0.0544], ["Ga", 0.5009, 0.834, 0.0531], ["Ga", 0.4998, 0.3344, 0.0554], ["Ga", 0.667, 0.6666, 0.0541], ["Ga", 0.8318, 0.9986, 0.0537], ["Ga", 0.6658, 0.1675, 0.0535], ["Ga", 0.8336, 0.5011, 0.0549], ["Ga", 0.0001, 0.8343, 0.0544], ["Ga", 0.0007, 0.3322, 0.0542], ["N", 0.0, 0.5, 0.0676], ["N", 0.1667, 0.8333, 0.0676], ["N", 0.0, 0.0, 0.0676], ["N", 0.1667, 0.3333, 0.0676], ["N", 0.3333, 0.6667, 0.0676], ["N", 0.3333, 0.1667, 0.0676], ["N", 0.5, 0.5, 0.0676], ["N", 0.6667, 0.8333, 0.0676], ["N", 0.5, 0.0, 0.0676], ["N", 0.6667, 0.3333, 0.0676], ["N", 0.8333, 0.6667, 0.0676], ["N", 0.8333, 0.1667, 0.0676], ["Ga", 0.0, 0.5, 0.1085], ["Ga", 0.1667, 0.8333, 0.1085], ["Ga", 0.0, 0.0, 0.1085], ["Ga", 0.1667, 0.3333, 0.1085], ["Ga", 0.3333, 0.6667, 0.1085], ["Ga", 0.3333, 0.1667, 0.1085], ["Ga", 0.5, 0.5, 0.1085], ["Ga", 0.6667, 0.8333, 0.1085], ["Ga", 0.5, 0.0, 0.1085], ["Ga", 0.6667, 0.3333, 0.1085], ["Ga", 0.8333, 0.6667, 0.1085], ["Ga", 0.8333, 0.1667, 0.1085], ["N", 0.1667, 0.6667, 0.1218], ["N", 0.3333, 1.0, 0.1218], ["N", 0.1667, 0.1667, 0.1218], ["N", 0.3333, 0.5, 0.1218], ["N", 0.5, 0.8333, 0.1218], ["N", 0.5, 0.3333, 0.1218], ["N", 0.6667, 0.6667, 0.1218], ["N", 0.8333, 1.0, 0.1218], ["N", 0.6667, 0.1667, 0.1218], ["N", 0.8333, 0.5, 0.1218], ["N", 0.0, 0.8333, 0.1218], ["N", 1.0, 0.3333, 0.1218], ["Ga", 0.1667, 0.6667, 0.1627], ["Ga", 0.3333, 1.0, 0.1627], ["Ga", 0.1667, 0.1667, 0.1627], ["Ga", 0.3333, 0.5, 0.1627], ["Ga", 0.5, 0.8333, 0.1627], ["Ga", 0.5, 0.3333, 0.1627], ["Ga", 0.6667, 0.6667, 0.1627], ["Ga", 0.8333, 1.0, 0.1627], ["Ga", 0.6667, 0.1667, 0.1627], ["Ga", 0.8333, 0.5, 0.1627], ["Ga", 0.0, 0.8333, 0.1627], ["Ga", 1.0, 0.3333, 0.1627], ["N", 0.0, 0.5, 0.1761], ["N", 0.1667, 0.8333, 0.1761], ["N", 0.0, 0.0, 0.1761], ["N", 0.1667, 0.3333, 0.1761], ["N", 0.3333, 0.6667, 0.1761], ["N", 0.3333, 0.1667, 0.1761], ["N", 0.5, 0.5, 0.1761], ["N", 0.6667, 0.8333, 0.1761], ["N", 0.5, 0.0, 0.1761], ["N", 0.6667, 0.3333, 0.1761], ["N", 0.8333, 0.6667, 0.1761], ["N", 0.8333, 0.1667, 0.1761], ["Ga", 0.0, 0.5, 0.2169], ["Ga", 0.1667, 0.8333, 0.2169], ["Ga", 0.0, 0.0, 0.2169], ["Ga", 0.1667, 0.3333, 0.2169], ["Ga", 0.3333, 0.6667, 0.2169], ["Ga", 0.3333, 0.1667, 0.2169], ["Ga", 0.5, 0.5, 0.2169], ["Ga", 0.6667, 0.8333, 0.2169], ["Ga", 0.5, 0.0, 0.2169], ["Ga", 0.6667, 0.3333, 0.2169], ["Ga", 0.8333, 0.6667, 0.2169], ["Ga", 0.8333, 0.1667, 0.2169], ["N", 0.1667, 0.6667, 0.2303], ["N", 0.3333, 1.0, 0.2303], ["N", 0.1667, 0.1667, 0.2303], ["N", 0.3333, 0.5, 0.2303], ["N", 0.5, 0.8333, 0.2303], ["N", 0.5, 0.3333, 0.2303], ["N", 0.6667, 0.6667, 0.2303], ["N", 0.8333, 1.0, 0.2303], ["N", 0.6667, 0.1667, 0.2303], ["N", 0.8333, 0.5, 0.2303], ["N", 0.0, 0.8333, 0.2303], ["N", 1.0, 0.3333, 0.2303], ["H", 0.3333, 1.0, 0.2516], ["H", 0.1667, 0.1667, 0.2516], ["H", 0.3333, 0.5, 0.2516], ["H", 0.5, 0.8333, 0.2516], ["H", 0.6667, 0.6667, 0.2516], ["H", 0.6667, 0.1667, 0.2516], ["H", 0.8333, 0.5, 0.2516], ["H", 0.0, 0.8333, 0.2516], ["H", 1.0, 0.3333, 0.2516], ["O", 0.5082, 0.4903, 0.8802], ["O", 0.2925, 0.5638, 0.7177], ["B", 0.9423, 0.3288, 0.7226], ["O", 0.6155, 0.3077, 0.8238], ["O", 0.958, 0.6673, 0.7101], ["O", 0.538, 0.3138, 0.6408], ["B", 0.0205, 0.7498, 0.7827], ["Al", 0.3594, 0.5017, 0.7429], ["B", 0.3233, 0.0102, 0.9049], ["O", 0.6632, 0.4577, 0.9715], ["O", 0.0008, 0.6821, 0.8079], ["O", 0.3895, 0.0988, 0.6886], ["O", 0.1041, 0.9382, 0.6134], ["B", 0.495, 0.119, 0.7078], ["B", 0.6072, 0.889, 0.9029], ["O", 0.9928, 0.0603, 0.965], ["O", 0.2991, 0.655, 0.6227], ["B", 0.9869, 0.1314, 0.8916], ["O", 0.9711, 0.6866, 0.9217], ["Al", 0.5442, 0.2338, 0.766], ["O", 0.3085, 0.3284, 0.7386], ["O", 0.8311, 0.1426, 0.7907], ["B", 0.4802, 0.2228, 0.8346], ["O", 0.3196, 0.1414, 0.6252], ["O", 0.9161, 0.1768, 0.8757], ["B", 0.2544, 0.6046, 0.695], ["O", 0.1991, 0.9578, 0.6591], ["O", 0.2114, 0.3752, 0.9624], ["B", 0.2037, 0.7025, 0.9481], ["O", 0.4339, 0.687, 0.8236], ["B", 0.9929, 0.3672, 0.6734], ["O", 0.3808, 0.1956, 0.9661], ["O", 0.9948, 0.2379, 0.7234], ["O", 0.6969, 0.3953, 0.9261], ["B", 0.8493, 0.4038, 0.7671], ["O", 0.5461, 0.605, 0.7413], ["B", 0.398, 0.255, 0.6437], ["O", 0.9235, 0.3732, 0.6966], ["B", 0.3567, 0.6166, 0.6431], ["O", 0.6484, 0.5835, 0.9335], ["B", 0.6009, 0.8321, 0.6795], ["O", 0.7261, 0.2164, 0.8859], ["B", 0.4084, 0.1257, 0.9475], ["O", 0.0646, 0.2935, 0.6756], ["B", 0.9943, 0.552, 0.6437], ["O", 0.4725, 0.5975, 0.636], ["B", 0.0277, 0.6061, 0.9122], ["O", 0.7573, 0.8534, 0.6194], ["O", 0.205, 0.4872, 0.8215], ["B", 0.7159, 0.4058, 0.8405], ["B", 0.7774, 0.1298, 0.8827], ["O", 0.0546, 0.8849, 0.7333], ["O", 0.6361, 0.8953, 0.7046], ["O", 0.5859, 0.9443, 0.9284], ["O", 0.1576, 0.6395, 0.9231], ["O", 0.8505, 0.4896, 0.8348], ["B", 0.9934, 0.7333, 0.9483], ["O", 0.0899, 0.3078, 0.7888], ["B", 0.9543, 0.7398, 0.734], ["B", 0.48, 0.8106, 0.8107], ["B", 0.32, 0.9836, 0.6723], ["O", 0.971, 0.1307, 0.9201], ["B", 0.1216, 0.0215, 0.8977], ["O", 0.0862, 0.0008, 0.9257], ["O", 0.8253, 0.2069, 0.9607], ["O", 0.9527, 0.4966, 0.8959], ["B", 0.4786, 0.964, 0.9305], ["O", 0.4356, 0.2766, 0.8551], ["B", 0.5293, 0.3972, 0.8689], ["B", 0.3055, 0.2321, 0.7564], ["B", 0.0354, 0.648, 0.6915], ["O", 0.185, 0.336, 0.6236], ["B", 0.3175, 0.5848, 0.8374], ["B", 0.4764, 0.9255, 0.6495], ["B", 0.9277, 0.5417, 0.8106], ["O", 0.569, 0.88, 0.6555], ["O", 0.7156, 0.3681, 0.766], ["O", 0.5406, 0.0873, 0.787], ["Al", 0.6604, 0.0252, 0.7772], ["O", 0.0419, 0.0892, 0.694], ["O", 0.6777, 0.0456, 0.7421], ["B", 0.1815, 0.0218, 0.6363], ["O", 0.8258, 0.1007, 0.6237], ["B", 0.6754, 0.6665, 0.7369], ["B", 0.9589, 0.2317, 0.7898], ["B", 0.2059, 0.4495, 0.7948], ["B", 0.118, 0.9605, 0.7565], ["O", 0.9159, 0.3707, 0.7466], ["B", 0.8981, 0.338, 0.9586], ["O", 0.8966, 0.7336, 0.9643], ["O", 0.9862, 0.6295, 0.6641], ["O", 0.4845, 0.9921, 0.6252], ["O", 0.93, 0.4533, 0.791], ["B", 0.4497, 0.0186, 0.8096], ["O", 0.4611, 0.5397, 0.9639], ["O", 0.6746, 0.4214, 0.8678], ["O", 0.5894, 0.0793, 0.6988], ["O", 0.4107, 0.8857, 0.8164], ["O", 0.5457, 0.7533, 0.899], ["O", 0.2117, 0.9776, 0.8884], ["B", 0.9989, 0.0517, 0.6672], ["O", 0.3709, 0.8948, 0.6681], ["O", 0.6467, 0.554, 0.6546], ["Al", 0.424, 0.5808, 0.8913], ["O", 0.6956, 0.9859, 0.8841], ["O", 0.6066, 0.7118, 0.6777], ["B", 0.5951, 0.6418, 0.9513], ["O", 0.495, 0.1663, 0.7328], ["O", 0.3251, 0.3053, 0.6573], ["O", 0.1574, 0.6472, 0.6966], ["O", 0.9688, 0.4685, 0.963], ["O", 0.804, 0.7298, 0.7328], ["O", 0.1025, 0.1085, 0.645], ["O", 0.9952, 0.4279, 0.6486], ["O", 0.8657, 0.9769, 0.6596], ["O", 0.5913, 0.8661, 0.7933], ["B", 0.0397, 0.2086, 0.6995], ["O", 0.0692, 0.0818, 0.8804], ["B", 0.8099, 0.9777, 0.6333], ["B", 0.3277, 0.4639, 0.9479], ["O", 0.1038, 0.8919, 0.7818], ["O", 0.9938, 0.5904, 0.6166], ["B", 0.017, 0.064, 0.9377], ["O", 0.3823, 0.1335, 0.9199], ["O", 0.4625, 0.0333, 0.9551], ["O", 0.6565, 0.7729, 0.9608], ["O", 0.9524, 0.6726, 0.76], ["O", 0.1904, 0.1004, 0.755], ["O", 0.7085, 0.4832, 0.613], ["B", 0.6333, 0.4538, 0.6372], ["Al", 0.7729, 0.3862, 0.8952], ["O", 0.379, 0.9257, 0.9097], ["O", 0.3124, 0.5681, 0.8648], ["O", 0.3126, 0.596, 0.6697], ["O", 0.4105, 0.2626, 0.7754], ["B", 0.6705, 0.477, 0.9428], ["O", 0.4042, 0.0895, 0.826], ["O", 0.3099, 0.7079, 0.9625], ["B", 0.6354, 0.0097, 0.7157], ["B", 0.5736, 0.6229, 0.6561], ["B", 0.1969, 0.2616, 0.6438], ["O", 0.2963, 0.5183, 0.775], ["O", 0.1302, 0.7703, 0.9605], ["O", 0.3345, 0.4905, 0.9212]]}, "structure_after_r2scan": {"lattice_angstrom": [[9.567, 5.524, 0.0], [-9.567, 5.524, 0.0], [0.0, 0.0, 47.89]], "sites_fractional": [["Ga", 0.0079, 0.5117, 0.5848], ["Ga", 0.1483, 0.8243, 0.589], ["Ga", 0.0036, 0.9885, 0.585], ["Ga", 0.1632, 0.3301, 0.5867], ["Ga", 0.3354, 0.6707, 0.5856], ["Ga", 0.3273, 0.1593, 0.5861], ["Ga", 0.4952, 0.4989, 0.5806], ["Ga", 0.6755, 0.8365, 0.5852], ["Ga", 0.4996, 0.9987, 0.5883], ["Ga", 0.6718, 0.3428, 0.5851], ["Ga", 0.8244, 0.6456, 0.5857], ["Ga", 0.8337, 0.1599, 0.5876], ["N", 0.1742, 0.6742, 0.5711], ["N", 0.3276, 0.9927, 0.5745], ["N", 0.1654, 0.1652, 0.5724], ["N", 0.3297, 0.4991, 0.5724], ["N", 0.5071, 0.8364, 0.5733], ["N", 0.4958, 0.3292, 0.5733], ["N", 0.6651, 0.6622, 0.5726], ["N", 0.8426, 0.0015, 0.5711], ["N", 0.6673, 0.1694, 0.5748], ["N", 0.8375, 0.4942, 0.5694], ["N", 0.9846, 0.8144, 0.5714], ["N", 0.9981, 0.3351, 0.5745], ["Ga", 0.1676, 0.6685, 0.5314], ["Ga", 0.3319, 0.9974, 0.533], ["Ga", 0.1661, 0.1666, 0.5318], ["Ga", 0.3312, 0.5001, 0.5312], ["Ga", 0.5009, 0.8342, 0.5323], ["Ga", 0.4992, 0.3312, 0.5313], ["Ga", 0.6685, 0.6679, 0.5312], ["Ga", 0.8354, 0.001, 0.5314], ["Ga", 0.6671, 0.1668, 0.5329], ["Ga", 0.8346, 0.4999, 0.5302], ["Ga", 0.9986, 0.8306, 0.5314], ["Ga", 0.9989, 0.3335, 0.5328], ["N", 0.0, 0.5, 0.5183], ["N", 0.1667, 0.8333, 0.5183], ["N", 0.0, 0.0, 0.5183], ["N", 0.1667, 0.3333, 0.5183], ["N", 0.3333, 0.6667, 0.5183], ["N", 0.3333, 0.1667, 0.5183], ["N", 0.5, 0.5, 0.5183], ["N", 0.6667, 0.8333, 0.5183], ["N", 0.5, 0.0, 0.5183], ["N", 0.6667, 0.3333, 0.5183], ["N", 0.8333, 0.6667, 0.5183], ["N", 0.8333, 0.1667, 0.5183], ["Ga", 0.0, 0.5, 0.4774], ["Ga", 0.1667, 0.8333, 0.4774], ["Ga", 0.0, 0.0, 0.4774], ["Ga", 0.1667, 0.3333, 0.4774], ["Ga", 0.3333, 0.6667, 0.4774], ["Ga", 0.3333, 0.1667, 0.4774], ["Ga", 0.5, 0.5, 0.4774], ["Ga", 0.6667, 0.8333, 0.4774], ["Ga", 0.5, 0.0, 0.4774], ["Ga", 0.6667, 0.3333, 0.4774], ["Ga", 0.8333, 0.6667, 0.4774], ["Ga", 0.8333, 0.1667, 0.4774], ["N", 0.1667, 0.6667, 0.464], ["N", 0.3333, 1.0, 0.464], ["N", 0.1667, 0.1667, 0.464], ["N", 0.3333, 0.5, 0.464], ["N", 0.5, 0.8333, 0.464], ["N", 0.5, 0.3333, 0.464], ["N", 0.6667, 0.6667, 0.464], ["N", 0.8333, 1.0, 0.464], ["N", 0.6667, 0.1667, 0.464], ["N", 0.8333, 0.5, 0.464], ["N", 0.0, 0.8333, 0.464], ["N", 1.0, 0.3333, 0.464], ["Ga", 0.1667, 0.6667, 0.4232], ["Ga", 0.3333, 1.0, 0.4232], ["Ga", 0.1667, 0.1667, 0.4232], ["Ga", 0.3333, 0.5, 0.4232], ["Ga", 0.5, 0.8333, 0.4232], ["Ga", 0.5, 0.3333, 0.4232], ["Ga", 0.6667, 0.6667, 0.4232], ["Ga", 0.8333, 1.0, 0.4232], ["Ga", 0.6667, 0.1667, 0.4232], ["Ga", 0.8333, 0.5, 0.4232], ["Ga", 0.0, 0.8333, 0.4232], ["Ga", 1.0, 0.3333, 0.4232], ["N", 0.0, 0.5, 0.4098], ["N", 0.1667, 0.8333, 0.4098], ["N", 0.0, 0.0, 0.4098], ["N", 0.1667, 0.3333, 0.4098], ["N", 0.3333, 0.6667, 0.4098], ["N", 0.3333, 0.1667, 0.4098], ["N", 0.5, 0.5, 0.4098], ["N", 0.6667, 0.8333, 0.4098], ["N", 0.5, 0.0, 0.4098], ["N", 0.6667, 0.3333, 0.4098], ["N", 0.8333, 0.6667, 0.4098], ["N", 0.8333, 0.1667, 0.4098], ["Ga", 0.0, 0.5, 0.3689], ["Ga", 0.1667, 0.8333, 0.3689], ["Ga", 0.0, 0.0, 0.3689], ["Ga", 0.1667, 0.3333, 0.3689], ["Ga", 0.3333, 0.6667, 0.3689], ["Ga", 0.3333, 0.1667, 0.3689], ["Ga", 0.5, 0.5, 0.3689], ["Ga", 0.6667, 0.8333, 0.3689], ["Ga", 0.5, 0.0, 0.3689], ["Ga", 0.6667, 0.3333, 0.3689], ["Ga", 0.8333, 0.6667, 0.3689], ["Ga", 0.8333, 0.1667, 0.3689], ["N", 0.1667, 0.6667, 0.3556], ["N", 0.3333, 1.0, 0.3556], ["N", 0.1667, 0.1667, 0.3556], ["N", 0.3333, 0.5, 0.3556], ["N", 0.5, 0.8333, 0.3556], ["N", 0.5, 0.3333, 0.3556], ["N", 0.6667, 0.6667, 0.3556], ["N", 0.8333, 1.0, 0.3556], ["N", 0.6667, 0.1667, 0.3556], ["N", 0.8333, 0.5, 0.3556], ["N", 0.0, 0.8333, 0.3556], ["N", 1.0, 0.3333, 0.3556], ["H", 0.3333, 1.0, 0.3343], ["H", 0.1667, 0.1667, 0.3343], ["H", 0.3333, 0.5, 0.3343], ["H", 0.5, 0.8333, 0.3343], ["H", 0.6667, 0.6667, 0.3343], ["H", 0.6667, 0.1667, 0.3343], ["H", 0.8333, 0.5, 0.3343], ["H", 0.0, 0.8333, 0.3343], ["H", 1.0, 0.3333, 0.3343], ["Ga", 0.9998, 0.4982, 0.0036], ["Ga", 0.1606, 0.8262, 0.0003], ["Ga", 0.0021, 0.0034, 0.0004], ["Ga", 0.1777, 0.3412, 0.999], ["Ga", 0.3358, 0.67, 0.9991], ["Ga", 0.333, 0.1697, 0.0025], ["Ga", 0.5067, 0.5034, 0.9973], ["Ga", 0.6676, 0.827, 0.9976], ["Ga", 0.4973, 0.0045, 0.9991], ["Ga", 0.6631, 0.348, 0.0007], ["Ga", 0.8346, 0.6691, 0.9994], ["Ga", 0.8336, 0.1657, 0.0005], ["N", 0.1664, 0.6651, 0.0141], ["N", 0.3288, 0.9954, 0.0125], ["N", 0.1675, 0.1713, 0.0138], ["N", 0.34, 0.5084, 0.0137], ["N", 0.5045, 0.8403, 0.0112], ["N", 0.495, 0.3353, 0.0156], ["N", 0.6691, 0.6655, 0.0138], ["N", 0.8293, 0.9982, 0.0125], ["N", 0.6652, 0.1735, 0.0109], ["N", 0.8369, 0.5039, 0.0145], ["N", 0.0033, 0.8381, 0.0139], ["N", 0.0032, 0.3309, 0.0134], ["Ga", 0.1675, 0.6668, 0.0546], ["Ga", 0.3324, 0.999, 0.0541], ["Ga", 0.1666, 0.1679, 0.0542], ["Ga", 0.3349, 0.5011, 0.0536], ["Ga", 0.5012, 0.8339, 0.0531], ["Ga", 0.4993, 0.3351, 0.055], ["Ga", 0.6662, 0.6655, 0.0538], ["Ga", 0.832, 0.9986, 0.0536], ["Ga", 0.6662, 0.168, 0.0535], ["Ga", 0.8334, 0.5013, 0.0547], ["Ga", 0.0002, 0.834, 0.0542], ["Ga", 0.0015, 0.3326, 0.0542], ["N", 0.0, 0.5, 0.0676], ["N", 0.1667, 0.8333, 0.0676], ["N", 0.0, 0.0, 0.0676], ["N", 0.1667, 0.3333, 0.0676], ["N", 0.3333, 0.6667, 0.0676], ["N", 0.3333, 0.1667, 0.0676], ["N", 0.5, 0.5, 0.0676], ["N", 0.6667, 0.8333, 0.0676], ["N", 0.5, 0.0, 0.0676], ["N", 0.6667, 0.3333, 0.0676], ["N", 0.8333, 0.6667, 0.0676], ["N", 0.8333, 0.1667, 0.0676], ["Ga", 0.0, 0.5, 0.1085], ["Ga", 0.1667, 0.8333, 0.1085], ["Ga", 0.0, 0.0, 0.1085], ["Ga", 0.1667, 0.3333, 0.1085], ["Ga", 0.3333, 0.6667, 0.1085], ["Ga", 0.3333, 0.1667, 0.1085], ["Ga", 0.5, 0.5, 0.1085], ["Ga", 0.6667, 0.8333, 0.1085], ["Ga", 0.5, 0.0, 0.1085], ["Ga", 0.6667, 0.3333, 0.1085], ["Ga", 0.8333, 0.6667, 0.1085], ["Ga", 0.8333, 0.1667, 0.1085], ["N", 0.1667, 0.6667, 0.1218], ["N", 0.3333, 1.0, 0.1218], ["N", 0.1667, 0.1667, 0.1218], ["N", 0.3333, 0.5, 0.1218], ["N", 0.5, 0.8333, 0.1218], ["N", 0.5, 0.3333, 0.1218], ["N", 0.6667, 0.6667, 0.1218], ["N", 0.8333, 1.0, 0.1218], ["N", 0.6667, 0.1667, 0.1218], ["N", 0.8333, 0.5, 0.1218], ["N", 0.0, 0.8333, 0.1218], ["N", 1.0, 0.3333, 0.1218], ["Ga", 0.1667, 0.6667, 0.1627], ["Ga", 0.3333, 1.0, 0.1627], ["Ga", 0.1667, 0.1667, 0.1627], ["Ga", 0.3333, 0.5, 0.1627], ["Ga", 0.5, 0.8333, 0.1627], ["Ga", 0.5, 0.3333, 0.1627], ["Ga", 0.6667, 0.6667, 0.1627], ["Ga", 0.8333, 1.0, 0.1627], ["Ga", 0.6667, 0.1667, 0.1627], ["Ga", 0.8333, 0.5, 0.1627], ["Ga", 0.0, 0.8333, 0.1627], ["Ga", 1.0, 0.3333, 0.1627], ["N", 0.0, 0.5, 0.1761], ["N", 0.1667, 0.8333, 0.1761], ["N", 0.0, 0.0, 0.1761], ["N", 0.1667, 0.3333, 0.1761], ["N", 0.3333, 0.6667, 0.1761], ["N", 0.3333, 0.1667, 0.1761], ["N", 0.5, 0.5, 0.1761], ["N", 0.6667, 0.8333, 0.1761], ["N", 0.5, 0.0, 0.1761], ["N", 0.6667, 0.3333, 0.1761], ["N", 0.8333, 0.6667, 0.1761], ["N", 0.8333, 0.1667, 0.1761], ["Ga", 0.0, 0.5, 0.2169], ["Ga", 0.1667, 0.8333, 0.2169], ["Ga", 0.0, 0.0, 0.2169], ["Ga", 0.1667, 0.3333, 0.2169], ["Ga", 0.3333, 0.6667, 0.2169], ["Ga", 0.3333, 0.1667, 0.2169], ["Ga", 0.5, 0.5, 0.2169], ["Ga", 0.6667, 0.8333, 0.2169], ["Ga", 0.5, 0.0, 0.2169], ["Ga", 0.6667, 0.3333, 0.2169], ["Ga", 0.8333, 0.6667, 0.2169], ["Ga", 0.8333, 0.1667, 0.2169], ["N", 0.1667, 0.6667, 0.2303], ["N", 0.3333, 1.0, 0.2303], ["N", 0.1667, 0.1667, 0.2303], ["N", 0.3333, 0.5, 0.2303], ["N", 0.5, 0.8333, 0.2303], ["N", 0.5, 0.3333, 0.2303], ["N", 0.6667, 0.6667, 0.2303], ["N", 0.8333, 1.0, 0.2303], ["N", 0.6667, 0.1667, 0.2303], ["N", 0.8333, 0.5, 0.2303], ["N", 0.0, 0.8333, 0.2303], ["N", 1.0, 0.3333, 0.2303], ["H", 0.3333, 1.0, 0.2516], ["H", 0.1667, 0.1667, 0.2516], ["H", 0.3333, 0.5, 0.2516], ["H", 0.5, 0.8333, 0.2516], ["H", 0.6667, 0.6667, 0.2516], ["H", 0.6667, 0.1667, 0.2516], ["H", 0.8333, 0.5, 0.2516], ["H", 0.0, 0.8333, 0.2516], ["H", 1.0, 0.3333, 0.2516], ["O", 0.5401, 0.4925, 0.8813], ["O", 0.3526, 0.6193, 0.7171], ["B", 0.9944, 0.3866, 0.7207], ["O", 0.661, 0.3391, 0.822], ["O", 0.9916, 0.719, 0.7063], ["O", 0.5241, 0.3422, 0.6398], ["B", 0.0423, 0.7878, 0.7806], ["Al", 0.4044, 0.5538, 0.7444], ["B", 0.3371, 0.0152, 0.9049], ["O", 0.6462, 0.4539, 0.9719], ["O", 0.0125, 0.7182, 0.8059], ["O", 0.4106, 0.1345, 0.6842], ["O", 0.0989, 0.9518, 0.615], ["B", 0.5167, 0.1525, 0.7031], ["B", 0.6055, 0.8678, 0.9164], ["O", 0.0065, 0.0412, 0.9642], ["O", 0.3066, 0.6737, 0.6226], ["B", 0.9646, 0.0834, 0.8908], ["O", 0.9737, 0.6694, 0.9211], ["Al", 0.5851, 0.2719, 0.7605], ["O", 0.3433, 0.3781, 0.7419], ["O", 0.8899, 0.2018, 0.7848], ["B", 0.522, 0.2512, 0.8303], ["O", 0.3086, 0.1643, 0.626], ["O", 0.8833, 0.1209, 0.876], ["B", 0.2837, 0.6454, 0.6978], ["O", 0.2, 0.9852, 0.6605], ["O", 0.2117, 0.3808, 0.9619], ["B", 0.2101, 0.7026, 0.948], ["O", 0.5207, 0.7492, 0.822], ["B", 0.0262, 0.4034, 0.6699], ["O", 0.3647, 0.1961, 0.9652], ["O", 0.0425, 0.2924, 0.7218], ["O", 0.6957, 0.3915, 0.9279], ["B", 0.8893, 0.4535, 0.7629], ["O", 0.5912, 0.6494, 0.7437], ["B", 0.3845, 0.2792, 0.6445], ["O", 0.9721, 0.422, 0.6938], ["B", 0.3559, 0.6337, 0.6445], ["O", 0.6499, 0.5828, 0.9326], ["B", 0.6022, 0.8471, 0.6812], ["O", 0.719, 0.1868, 0.8932], ["B", 0.4053, 0.1336, 0.9474], ["O", 0.0877, 0.3151, 0.672], ["B", 0.0357, 0.5931, 0.6425], ["O", 0.4671, 0.6077, 0.6393], ["B", 0.0308, 0.5866, 0.9138], ["O", 0.7425, 0.8548, 0.6204], ["O", 0.2892, 0.5514, 0.825], ["B", 0.7556, 0.4287, 0.8408], ["B", 0.757, 0.0902, 0.8885], ["O", 0.0967, 0.9316, 0.7318], ["O", 0.6434, 0.9188, 0.7054], ["O", 0.5753, 0.9306, 0.9387], ["O", 0.1649, 0.6311, 0.9238], ["O", 0.887, 0.5266, 0.8354], ["B", 0.9951, 0.7208, 0.9475], ["O", 0.1405, 0.381, 0.7932], ["B", 0.9912, 0.7879, 0.7314], ["B", 0.5519, 0.8629, 0.8063], ["B", 0.3268, 0.0124, 0.6707], ["O", 0.9491, 0.08, 0.9193], ["B", 0.1258, 0.0035, 0.8961], ["O", 0.095, 0.9819, 0.9243], ["O", 0.844, 0.2073, 0.9608], ["O", 0.9537, 0.465, 0.9006], ["B", 0.4797, 0.9687, 0.9348], ["O", 0.4705, 0.2966, 0.8512], ["B", 0.5614, 0.4037, 0.8681], ["B", 0.3446, 0.2754, 0.757], ["B", 0.0822, 0.6956, 0.6924], ["O", 0.1779, 0.3476, 0.6239], ["B", 0.4107, 0.6536, 0.8382], ["B", 0.4817, 0.9447, 0.6499], ["B", 0.9484, 0.5784, 0.8094], ["O", 0.564, 0.8888, 0.6572], ["O", 0.7551, 0.4058, 0.7579], ["O", 0.5919, 0.1309, 0.7816], ["Al", 0.7205, 0.0797, 0.7716], ["O", 0.0271, 0.1034, 0.6948], ["O", 0.7275, 0.1069, 0.7363], ["B", 0.1727, 0.043, 0.6376], ["O", 0.8293, 0.1068, 0.624], ["B", 0.7176, 0.7159, 0.7368], ["B", 0.0135, 0.2982, 0.7885], ["B", 0.268, 0.5163, 0.7977], ["B", 0.1521, 0.0038, 0.7558], ["O", 0.9779, 0.4403, 0.744], ["B", 0.9144, 0.3384, 0.9583], ["O", 0.8964, 0.7146, 0.9636], ["O", 0.0612, 0.6794, 0.6635], ["O", 0.5037, 0.0162, 0.6256], ["O", 0.9463, 0.489, 0.7896], ["B", 0.5019, 0.0577, 0.8039], ["O", 0.4597, 0.556, 0.9613], ["O", 0.7044, 0.4188, 0.8687], ["O", 0.6066, 0.1061, 0.6944], ["O", 0.472, 0.9278, 0.8112], ["O", 0.5596, 0.725, 0.9182], ["O", 0.2294, 0.9777, 0.887], ["B", 0.9869, 0.0576, 0.668], ["O", 0.37, 0.9171, 0.6665], ["O", 0.6591, 0.5837, 0.6531], ["Al", 0.4539, 0.5765, 0.8942], ["O", 0.6726, 0.9462, 0.8941], ["O", 0.6068, 0.7258, 0.6799], ["B", 0.5974, 0.6649, 0.9452], ["O", 0.5211, 0.204, 0.7279], ["O", 0.3107, 0.3209, 0.6599], ["O", 0.1927, 0.6919, 0.7048], ["O", 0.9755, 0.4682, 0.9636], ["O", 0.8443, 0.7846, 0.7305], ["O", 0.0901, 0.1202, 0.6466], ["O", 0.016, 0.4573, 0.6452], ["O", 0.8545, 0.977, 0.6606], ["O", 0.6598, 0.9215, 0.7881], ["B", 0.0582, 0.2358, 0.6984], ["O", 0.0579, 0.0494, 0.879], ["B", 0.8028, 0.9801, 0.6339], ["B", 0.3286, 0.4644, 0.9465], ["O", 0.1255, 0.9301, 0.7809], ["O", 0.0203, 0.6295, 0.6154], ["B", 0.0159, 0.0333, 0.9368], ["O", 0.3894, 0.1396, 0.9193], ["O", 0.4627, 0.0461, 0.9567], ["O", 0.6792, 0.7796, 0.9621], ["O", 0.9844, 0.7134, 0.7569], ["O", 0.2266, 0.1445, 0.7556], ["O", 0.7182, 0.4912, 0.6143], ["B", 0.6344, 0.4749, 0.6369], ["Al", 0.7724, 0.3637, 0.899], ["O", 0.3945, 0.9332, 0.9119], ["O", 0.4184, 0.6488, 0.866], ["O", 0.2938, 0.615, 0.6696], ["O", 0.4561, 0.2988, 0.7736], ["B", 0.667, 0.4782, 0.943], ["O", 0.4478, 0.1211, 0.8201], ["O", 0.3188, 0.7174, 0.9628], ["B", 0.6603, 0.0473, 0.7125], ["B", 0.5757, 0.6406, 0.6577], ["B", 0.1772, 0.2835, 0.6481], ["O", 0.3453, 0.5837, 0.7761], ["O", 0.1335, 0.7674, 0.9597], ["O", 0.3316, 0.4694, 0.9188]]}, "definitions": "The barrier for holes is the channel's valence edge less the insulator's, and that for electrons is the insulator's conduction edge less the channel's. By our own rule, the glass's valence edge passes over one filled level for every 20 anions, which in oxides usually puts it 0.2 to 0.7 eV under the highest, and with nitrogen can put it further. Its conduction edge passes over up to as many empty levels that are spread over fewer than ten atoms.", "run_times": ["r²SCAN and HSE06 on the channel's crystal (4 atoms): 11 s on 16 vCPUs (Intel Xeon).", "melt, quench and vibrations of the glass with PET-MAD, 6 runs (130 atoms): 1,109 to 1,446 s each on 4 vCPUs (Intel Xeon).", "r²SCAN relaxation of the glass in the DFT code, 6 runs (130 atoms): 233 to 2,054 s each on 16 vCPUs (AMD EPYC, Intel Xeon).", "levels of the glass in the DFT code, once with HSE06 and twice with dielectric-dependent PBE0, 6 runs (130 atoms): 219 to 491 s each on 16 vCPUs (AMD EPYC, Intel Xeon).", "melt and quench of the insulator on the channel with PET-MAD, 10 runs (312 atoms): 890 to 2,368 s each on 16 vCPUs (AMD EPYC, Intel Xeon).", "r²SCAN relaxation of the stack in the DFT code, 10 runs (402 atoms): 534 to 1,299 s each on 16 vCPUs (AMD EPYC, Intel Xeon)."]}